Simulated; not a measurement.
{"formula": "Sc5MnIr6", "space_group": "Immm", "property": "plasma frequency and Fermi velocity", "method": {"name": "r²SCAN", "program": "The DFT code and BoltzTraP2 26.3.1", "known_error": "In our tests on 28 metals, its plasma frequencies missed the measured ones by 13% in the median and were mostly too high, most of all in the magnets Fe and FeSn, at 1.7 and 2.6 times the measured."}, "notes": ["BoltzTraP2 interpolated the bands from 1178 irreducible k-points. The sums over the Fermi surface are at 300 K, without spin–orbit coupling. The plasma frequency is Drude's, unscreened. All electrons are taken to have one mean free path λ, which isn't calculated. Correlations that make electrons heavier are left out.", "These are the figures of the magnetic order that is given, and can change much with that order.", "The remaining notes are on the crystal's structure and ground state.", "r²SCAN can give a metal moments that are too large, or that the real one lacks, and can choose the wrong order."], "structure": {"cell": {"a": 4.5, "b": 6.387, "c": 13.487}, "sites": [["Sc", "2a", 0, 0, 0], ["Sc", "4i", 0, 0, 0.3376], ["Sc", "4j", 0.5, 0, 0.1674], ["Mn", "2d", 0.5, 0, 0.5], ["Ir", "4h", 0, 0.2496, 0.5], ["Ir", "8l", 0, 0.251, 0.1661]], "relaxed_in": "r²SCAN", "starting_structure": "a calculated one from the Alexandria database"}, "values": {"plasma_frequency_eV": 4.52, "rms_fermi_velocity_1e5_m_per_s": 7.36, "resistivity_times_mean_free_path_1e-16_ohm_m2": 18.8, "lowest_plasma_frequency_eV": 4.41, "highest_plasma_frequency_eV": 4.62, "resistivity_times_mean_free_path_along_best_axis_1e-16_ohm_m2": 17.6, "resistivity_times_mean_free_path_along_worst_axis_1e-16_ohm_m2": 19.7, "spin_polarisation_of_current_percent": 17}, "ground_state": {"method": "r²SCAN", "program": "dft", "energy_above_hull_meV_per_atom": 20, "magnetic_order": "ferromagnetic"}, "notes_on_the_results": {"notes": ["The plasma frequency is 4.62 eV along a, 4.54 along b and 4.41 along c, with a root mean square of 4.52.", "The resistivity times λ is 17.6 × 10⁻¹⁶ Ω m² along a, 19.2 along c and 19.7 along b, with a harmonic mean of 18.8.", "The mean plasma frequency is 3.46 eV for the majority spin and 2.91 eV for the minority spin, which add in squares. In these sums the two spins have 0.17 and 0.07 states per eV and atom, with root-mean-square velocities of 6.69 and 8.79 × 10⁵ m/s. With one relaxation time, the current's spin polarisation is 17%, in favour of the majority spin."]}, "run_times": {"this_property": ["r²SCAN single point with band energies, 9 runs (12 atoms, 480 k-points, spin-polarised): from 23 s (bands at 454 k-points) to 2.4 min (bands at 320 k-points) on 16 vCPUs, summing to 8.2 min.", "BoltzTraP2, band interpolation and Boltzmann transport, 4 runs (12 atoms): from 14 s (12 bands, 77 irreducible k-points) to 18 s (13 bands, 192 irreducible k-points) on 4 vCPUs (AMD EPYC), summing to 65 s.", "Together these used 2.3 vCPU-hours."]}}